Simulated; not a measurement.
{"property": "adsorption energy", "adsorbate": "SiF4", "adsorbate_name": "silicon tetrafluoride", "adsorbate_formula": "F4Si", "surface": "bare MgO(100)", "series": ["Adsorption of the compounds SiX4 on bare MgO(100), changing the ligands", "Adsorption of SiF4 on bare oxides, changing the oxide"], "definition": "The energy of the slab with one adsorbate, less those of the relaxed clean slab and the free adsorbate, so that a negative one means binding. It has no zero-point, thermal or spin–orbit term.", "method": "Plane-wave PAW DFT, with a dipole correction and Gaussian smearing of 0.01 eV, extrapolated to none. r²SCAN+rVV10 relaxed the slabs at a cutoff of 570 eV with the Γ point. rev-vdW-DF2, RPBE-D3, HSE06-D3 and ωB97M-V are self-consistent single points on those structures, at 510 eV (570 for ωB97M-V). D3 is the dftd3 library's, with zero damping for RPBE and Becke–Johnson damping for HSE06. The free adsorbate is in a box, at Γ. The DFT code's cutoffs are the middle of a smooth edge, and its single points have its search for lower electronic states. The slab's runs have no spin, and that with the adsorbate was tested for a magnetic state.", "slab": "The slab was cut from the bulk crystal, with 3 planes, of which the lowest is held. Its back is bare and relaxed. Its cell has 48 Mg and 48 O, and one adsorbate on one side, which is 0.71 per nm².", "search": "The learned potential PET-MAD with D3 and another learned potential proposed poses from 208 starts and 48 further moves. DFT took a few steps in 7 trials, and went on to relax 2. The search was for the whole molecule, and didn't look for its reactions, whose products may lie much lower. Starts were put in contact, so a barrier may lie between the gas and a structure here.", "known_errors": "Against 25 measured energies of small molecules on bare MgO, TiO₂ and ZnO, r²SCAN+rVV10 passed our check. It missed them by 0.12 eV on average (20% of their mean), always binding too strongly, and changes between like cases by 0.08 eV (23%). The other methods' errors in the energies were 9% in rev-vdW-DF2, 17% in RPBE-D3, 24% in HSE06-D3 and 19% in ωB97M-V. None of those adsorbates had F or Si, so this case counts as unchecked. In 76 adsorptions of molecules on silicon and, less often, its oxide and nitride, mostly weak ones, the mean differences from our values corrected to CCSD(T) were 8% (0.05 eV) for r²SCAN+rVV10, 10% for rev-vdW-DF2, 12% for ωB97M-V, 15% for RPBE-D3 and 17% for HSE06-D3. In 70 random cases, two searches that were at least as thorough as this one differed by over 0.05 eV in five (by up to 1.2 eV, or about 50%), and in a sixth only one of them found a minimum with the molecule whole. So a lower structure is missed in a few per cent or more. In 25 cases, 1.3 to 2 times the area moved the energy by 0.02 eV on average (1%), and 0.19 at most. In 27 cases on nine crystalline faces, a slab half as thick again moved it by 0.01 eV on average (1%) and 0.08 at most, but on rutile TiO₂(110) the thickness moved it by up to 0.3 eV (12%).", "adsorption_energy_eV": {"r²SCAN+rVV10": -1.94, "rev-vdW-DF2": -1.49, "RPBE-D3": -1.35, "HSE06-D3": -2.0, "ωB97M-V": -1.87}, "agreement": "The 5 functionals agree on the sign. They span 0.65 eV, or 34% of r²SCAN+rVV10's value.", "log10_of_the_desorption_rate_per_s": {"about": "Only an estimate, which takes the binding energy for the barrier. Its prefactor of 1e16 per second is assumed, and could be off by two or three powers of ten. Each 0.1 eV of error in the energy is about another, and r²SCAN+rVV10 mostly binds too strongly, so the true rate is probably higher, and may lie outside the range. A reaction may come first.", "150 °C": {"r²SCAN+rVV10": -7, "range_over_the_functionals": [-8, 0]}, "300 °C": {"r²SCAN+rVV10": -1, "range_over_the_functionals": [-2, 4]}}, "in_r²SCAN+rVV10": {"geometry": {"about": "A bond here is a distance within 0.4 Å of the sum of two covalent radii, or 0.3 Å with H.", "binding": "Its Si is bonded to 1 O of the surface; 4 of its F are each bonded to 1 Mg of the surface.", "bonds_to_the_surface": {"adsorbate Si (which had bonds to 4 F) to surface O (which had bonds to 5 Mg)": {"ang": [1.64], "bond_index_ICOBI": [0.76]}, "adsorbate F (which had bonds to 1 Si) to surface Mg (which had bonds to 5 O)": {"ang": [2.18, 2.18, 2.19, 2.19], "bond_index_ICOBI": [0.07, 0.07, 0.06, 0.06]}}, "height_of_its_lowest_Si_over_the_outermost_Mg_and_O_ang": 1.82, "its_most_changed_bonds_free_and_adsorbed_ang": {"Si–F": [[1.559, 1.661], [1.559, 1.66], [1.559, 1.66], [1.559, 1.66]]}, "largest_move_in_the_slab_but_for_H_ang": {"O": 0.16}, "shortest_distance_to_its_periodic_images_ang": 9.56}, "parts_of_the_energy_eV": {"straining_the_slab": 0.77, "straining_the_adsorbate": 3.74, "joining_the_two_in_those_shapes": -6.45}, "rVV10's_term_within_the_whole_eV": -0.29, "bader_charges_e": {"net_on_the_adsorbate's_atoms": -0.15, "at_its_closest_bonds_before_and_after": {"adsorbate Si (which had bonds to 4 F)": [3.4, 3.38], "surface O (which had bonds to 5 Mg)": [-1.74, -1.74], "adsorbate F (which had bonds to 1 Si)": [-0.85, -0.88], "surface Mg (which had bonds to 5 O)": [1.74, 1.75]}}, "dipole_of_the_free_adsorbate_debye": 0.0, "shift_of_the_vacuum_level_on_adsorption_eV": 0.54, "vibrations": {"about": "Harmonic and unscaled. The slab is fixed but for atoms bonded to the adsorbate (unless 6.5 or more times as heavy as their partner), so some modes are partly the slab's. The zero-point change is with all of it fixed. The adsorbed list has only modes with over 12% of their kinetic energy on the adsorbate, so it may lack the Si–O stretching against the surface, in which mostly the slab's lighter atom moves. Modes against the surface are rough, and those under 100 cm⁻¹ aren't listed.", "free_per_cm": [1028, 1026, 1025, 790, 381, 380, 380, 260, 259], "adsorbed_per_cm": [901, 827, 825, 693, 532, 507, 507, 499, 452, 427, 397, 396, 181, 179, 138, 121, 110, 110, 103], "change_of_zero_point_energy_on_adsorption_eV": 0.03}, "structure": {"about": "In Å, from the slab's nearest atom, with z along the outward normal.", "cell_ang": [[11.866, 0.0, 0.0], [0.0, 11.866, 0.0], [0.0, 0.0, 21.0]], "adsorbate": ["Si 0.00 0.00 1.64", "F 1.15 1.15 1.96", "F -1.15 -1.15 1.97", "F -1.15 1.15 1.96", "F 1.15 -1.15 1.96"], "nearest_atoms_of_the_slab": ["O 0.00 0.00 0.00", "Mg -1.59 1.59 -0.13", "Mg 1.59 1.59 -0.13", "Mg 1.58 -1.58 -0.13", "Mg -1.58 -1.58 -0.13", "O 0.00 2.98 -0.19", "O -2.98 0.00 -0.19", "O 2.98 0.00 -0.19", "O 0.00 -2.97 -0.19", "O -3.00 3.00 -0.18", "O 3.00 3.00 -0.18", "O 3.00 -3.00 -0.18", "O -3.00 -3.00 -0.18"]}}, "orbital_levels_from_the_vacuum_eV": {"about": "A thin slab's edges differ from a thick crystal's, and may be those of either face. An empty level within 1.2 eV of the vacuum is left out.", "r²SCAN+rVV10": {"clean_slab_over_the_whole_zone": {"highest_filled": -5.45, "lowest_empty": -1.36}, "free_adsorbate": {"highest_filled": -11.15}, "with_the_adsorbate_on_the_mesh": {"highest_filled": -5.99, "lowest_empty": -1.8, "shares_of_those_on_the_adsorbate": [0.0, 0.03]}}, "HSE06": {"clean_slab_over_the_whole_zone": {"highest_filled": -6.1, "lowest_empty": -1.22}, "free_adsorbate": {"highest_filled": -12.4}, "with_the_adsorbate_on_the_mesh": {"highest_filled": -6.69, "lowest_empty": -1.7, "shares_of_those_on_the_adsorbate": [0.0, 0.02]}}}, "runs_below": "They are those on the slab with its adsorbate, and any that ran out of memory. The references' had like inputs, and are left out with their warnings. The first steps were stopped after six on purpose, which the DFT code can call a failure.", "run_times": ["relaxations with a learned potential, and not DFT (101 atoms): 27 s on one shared H100.", "search for poses with the learned potential PET-MAD-S 1.6.0 and D3 (101 atoms): 1,056 s on 16 vCPUs (AMD EPYC).", "r²SCAN+rVV10 first steps from several poses in the DFT code, 2 runs (101 atoms): 129 to 194 s each on 8 vCPUs (AMD EPYC).", "r²SCAN+rVV10 relaxation (101 atoms): 115 s on 8 vCPUs (Intel Xeon).", "r²SCAN+rVV10 forces at displaced structures, for vibrations, in the DFT code (101 atoms): 1,281 s on 8 vCPUs (AMD EPYC).", "r²SCAN+rVV10 single point (101 atoms): 134 s on 8 vCPUs (AMD EPYC).", "rev-vdW-DF2 and RPBE single points (101 atoms): 41 s on 8 vCPUs (Intel Xeon).", "HSE06 single point (101 atoms): 406 s on 8 vCPUs (Intel Xeon).", "ωB97M-V single point (101 atoms): 1,294 s on 8 vCPUs (Intel Xeon)."]}